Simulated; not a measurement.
{"material": "amorphous Ta₀.₆Si₀.₄O₂.₃ on GaN", "family": "amorphous insulators on GaN and silicon carbide", "design": {"channel": "GaN", "host": "Ta", "guest": "Si", "share": 0.4, "nitrogen": 0}, "what": "one cell of amorphous Ta₀.₆Si₀.₄O₂.₃", "formula": "Ta18O69Si12", "method": "Quenched from the melt with the learned potential PET-MAD, which also gave the vibrations, and relaxed with its cell in r²SCAN (our DFT code). The gap with vibrations is from one snapshot, so its difference from the gap at rest is noisy. A gap is at Γ. It passes over one filled level for every 20 anions, and up to as many empty ones that are spread over fewer than ten atoms. The optical permittivity is from r²SCAN in VASP.", "check_against_measurements": {"summary": "Barriers for holes were compared with 18 photoemission values from three groups, mostly of simple oxides on GaN. A change of insulator within one group's values was 0.63 eV off, against 1.03 eV for predicting no change, but among the metal oxides alone it was hardly better than predicting no change. Barriers for electrons failed the same check (1.6 eV off, no better than no change), and oxynitrides, the interface's own dipole and the other properties are unchecked.", "properties": {"barrier for holes": {"bar": "missed, with an error in a change of 0.63 eV, where 0.5 was allowed and predicting no change gives 1.03", "least_change_taken_as_resolved": "0.65 eV"}}, "failed": {"barrier for electrons": "an error in a change of 1.63 eV, against a bar of 0.50 and 1.60 for predicting no change"}}, "known_limit": "Against 12 measured cases on GaN and SiC, ten of this method's conduction edges were within about 0.8 eV, as often high as low. MgO's was about 3 eV too low, and that of an oxide of Al and Ti 1.5 eV too high. So a change in the barrier for electrons between insulators was no better than predicting none.", "caveats": ["By our own rule, a cell is partly crystallised if its cations' strongest Bragg peak is over half a perfect crystal's. Glassy ones have 0.15 to 0.4 of it, and some lie between.", "The hybrid's gaps of these glasses can miss those of real films by about 2 eV either way. Silica's is 9.9 eV against a measured 8.9 (Afanas'ev and Stesmans, 2000), and MgO's barriers on GaN are 2.3 eV for holes and 0.1 for electrons, against a measured 1.2 and 2.8 (Supardan and colleagues, 2019)."], "quench_ps": 14.1, "partly_crystallised": false, "density_g_cm3": 5.006, "optical_permittivity_zz": 3.123, "gap_ev": {"r2scan": 4.195, "hse06": 5.314, "dielectric_dependent_pbe0": 6.765, "dielectric_dependent_pbe0_with_vibrations": 6.264}, "cations": {"Si": {"anions_around": 4.0, "median_bond_angstrom": 1.616}, "Ta": {"anions_around": 5.222, "median_bond_angstrom": 1.939}}, "largest_force_left_ev_angstrom": 0.044, "structure_from_learned_potential": {"lattice_angstrom": [[11.533, 0.0, 0.0], [0.0, 11.533, 0.0], [0.0, 0.0, 11.533]], "sites_fractional": [["O", 0.0119, 0.1927, 0.9907], ["Ta", 0.7923, 0.774, 0.8881], ["O", 0.8842, 0.2184, 0.4982], ["O", 0.7257, 0.7291, 0.1935], ["Ta", 0.7619, 0.0732, 0.1822], ["O", 0.4666, 0.3647, 0.3476], ["O", 0.4412, 0.2231, 0.1523], ["Ta", 0.1157, 0.4477, 0.6561], ["O", 0.0509, 0.0028, 0.8538], ["O", 0.8359, 0.9877, 0.5844], ["Si", 0.3757, 0.928, 0.9709], ["O", 0.8375, 0.9317, 0.8621], ["O", 0.6994, 0.3823, 0.4208], ["O", 0.5305, 0.5593, 0.6768], ["O", 0.8583, 0.8006, 0.0361], ["Si", 0.4242, 0.4825, 0.2842], ["Si", 0.5605, 0.9023, 0.7909], ["Ta", 0.7195, 0.2213, 0.4485], ["O", 0.4236, 0.9135, 0.1], ["Ta", 0.4267, 0.3396, 0.0344], ["O", 0.59, 0.1837, 0.796], ["O", 0.0695, 0.3695, 0.1862], ["O", 0.3358, 0.1597, 0.4644], ["Si", 0.0164, 0.1784, 0.4715], ["O", 0.1489, 0.8473, 0.3072], ["O", 0.8112, 0.0764, 0.0274], ["O", 0.6742, 0.179, 0.5958], ["O", 0.4079, 0.2398, 0.9025], ["O", 0.2633, 0.0105, 0.9515], ["O", 0.6466, 0.9866, 0.7218], ["O", 0.0105, 0.0483, 0.407], ["O", 0.7793, 0.0893, 0.3548], ["Si", 0.8577, 0.7161, 0.1487], ["O", 0.7422, 0.236, 0.1773], ["O", 0.9476, 0.8037, 0.4591], ["O", 0.2938, 0.5157, 0.3208], ["O", 0.7609, 0.6142, 0.9408], ["O", 0.5176, 0.8228, 0.2866], ["O", 0.6357, 0.7956, 0.8436], ["O", 0.265, 0.2892, 0.2865], ["Ta", 0.1212, 0.2439, 0.1011], ["Si", 0.4914, 0.9432, 0.2174], ["Si", 0.8575, 0.5261, 0.9942], ["O", 0.8974, 0.7122, 0.7804], ["O", 0.4232, 0.4764, 0.9101], ["O", 0.1448, 0.7066, 0.5135], ["Ta", 0.1576, 0.8783, 0.9029], ["O", 0.1674, 0.4393, 0.5025], ["Ta", 0.8711, 0.9525, 0.4432], ["Ta", 0.2672, 0.0896, 0.5843], ["O", 0.4738, 0.8383, 0.6993], ["O", 0.4572, 0.3424, 0.7031], ["O", 0.4257, 0.4664, 0.1449], ["O", 0.5946, 0.3358, 0.0263], ["O", 0.8172, 0.1469, 0.7798], ["O", 0.9037, 0.9846, 0.2117], ["O", 0.2509, 0.3081, 0.0381], ["Ta", 0.5002, 0.7039, 0.608], ["Si", 0.0098, 0.6401, 0.8297], ["O", 0.3807, 0.7317, 0.5064], ["O", 0.2473, 0.4152, 0.7466], ["O", 0.0783, 0.5984, 0.7154], ["Si", 0.708, 0.3541, 0.1041], ["O", 0.0908, 0.8978, 0.0666], ["O", 0.5386, 0.5636, 0.3293], ["O", 0.0661, 0.5644, 0.3334], ["O", 0.5754, 0.1824, 0.3792], ["Si", 0.6901, 0.1203, 0.7224], ["O", 0.4193, 0.037, 0.2889], ["O", 0.485, 0.9647, 0.8893], ["O", 0.3706, 0.1298, 0.7052], ["O", 0.0667, 0.2788, 0.3916], ["O", 0.1343, 0.1006, 0.1894], ["O", 0.1764, 0.8444, 0.7389], ["Ta", 0.3974, 0.4867, 0.7568], ["O", 0.7434, 0.6006, 0.3745], ["Ta", 0.1574, 0.4096, 0.3356], ["O", 0.3106, 0.8084, 0.9311], ["Ta", 0.4177, 0.2069, 0.3147], ["O", 0.8951, 0.5851, 0.1169], ["O", 0.114, 0.1487, 0.5761], ["O", 0.9574, 0.7645, 0.2355], ["O", 0.0062, 0.3486, 0.685], ["O", 0.3261, 0.6423, 0.7005], ["Ta", 0.2489, 0.7675, 0.6149], ["Ta", 0.9111, 0.0768, 0.8943], ["Ta", 0.0652, 0.9543, 0.2094], ["Si", 0.4572, 0.221, 0.7756], ["O", 0.7397, 0.8711, 0.3754], ["Si", 0.6685, 0.4904, 0.3355], ["O", 0.2721, 0.9318, 0.5577], ["O", 0.6884, 0.4503, 0.2034], ["O", 0.6206, 0.9971, 0.1778], ["O", 0.6216, 0.7339, 0.5128], ["O", 0.0807, 0.7279, 0.9116], ["Ta", 0.057, 0.7218, 0.3683], ["O", 0.8136, 0.3954, 0.0203], ["Ta", 0.6527, 0.7434, 0.3425], ["O", 0.9665, 0.5275, 0.9038]]}, "structure_after_r2scan": {"lattice_angstrom": [[11.598, -0.084, -0.422], [-0.084, 11.261, 0.15], [-0.422, 0.15, 11.949]], "sites_fractional": [["O", 0.0217, 0.1886, 0.0185], ["Ta", 0.7906, 0.7819, 0.8886], ["O", 0.8963, 0.2203, 0.5106], ["O", 0.7319, 0.6963, 0.1924], ["Ta", 0.765, 0.0646, 0.1757], ["O", 0.4676, 0.3392, 0.3486], ["O", 0.4454, 0.2212, 0.1587], ["Ta", 0.1146, 0.4538, 0.6503], ["O", 0.0544, 0.0246, 0.8512], ["O", 0.7825, 0.0132, 0.5261], ["Si", 0.3704, 0.9245, 0.9516], ["O", 0.8534, 0.9362, 0.8682], ["O", 0.7069, 0.3506, 0.4158], ["O", 0.5094, 0.6076, 0.7025], ["O", 0.8453, 0.8005, 0.0413], ["Si", 0.4293, 0.4641, 0.2885], ["Si", 0.5658, 0.9245, 0.7897], ["Ta", 0.7329, 0.1906, 0.4709], ["O", 0.4315, 0.9006, 0.0739], ["Ta", 0.4178, 0.3409, 0.042], ["O", 0.6005, 0.2266, 0.8107], ["O", 0.0771, 0.3795, 0.1916], ["O", 0.3445, 0.1407, 0.4511], ["Si", 0.0245, 0.1805, 0.483], ["O", 0.15, 0.836, 0.3062], ["O", 0.8351, 0.0536, 0.0414], ["O", 0.6911, 0.2058, 0.6193], ["O", 0.4086, 0.2489, 0.9052], ["O", 0.2598, 0.0102, 0.9435], ["O", 0.6578, 0.0223, 0.7547], ["O", 0.01, 0.0432, 0.4409], ["O", 0.7922, 0.1048, 0.335], ["Si", 0.8567, 0.7018, 0.1418], ["O", 0.7255, 0.2205, 0.1448], ["O", 0.9396, 0.8011, 0.4426], ["O", 0.3074, 0.4986, 0.3361], ["O", 0.7556, 0.6153, 0.9359], ["O", 0.5218, 0.7938, 0.2567], ["O", 0.6336, 0.8145, 0.8525], ["O", 0.2528, 0.271, 0.2736], ["Ta", 0.1393, 0.2457, 0.1327], ["Si", 0.4987, 0.9218, 0.1934], ["Si", 0.8531, 0.522, 0.9833], ["O", 0.8728, 0.713, 0.7747], ["O", 0.403, 0.4927, 0.9284], ["O", 0.1334, 0.7068, 0.5191], ["Ta", 0.1441, 0.8816, 0.8929], ["O", 0.1706, 0.4335, 0.5056], ["Ta", 0.8664, 0.9547, 0.4179], ["Ta", 0.2873, 0.1046, 0.5851], ["O", 0.5096, 0.8736, 0.6719], ["O", 0.4584, 0.3819, 0.7246], ["O", 0.4137, 0.4621, 0.1542], ["O", 0.5815, 0.3612, 0.0315], ["O", 0.8256, 0.1766, 0.8129], ["O", 0.91, 0.9736, 0.237], ["O", 0.2483, 0.3039, 0.0423], ["Ta", 0.5071, 0.7298, 0.5961], ["Si", 0.988, 0.6369, 0.8166], ["O", 0.3626, 0.7392, 0.5295], ["O", 0.2433, 0.4274, 0.7512], ["O", 0.0496, 0.5956, 0.7073], ["Si", 0.7045, 0.3562, 0.0991], ["O", 0.0808, 0.8937, 0.0504], ["O", 0.5532, 0.5386, 0.3241], ["O", 0.0718, 0.5578, 0.3384], ["O", 0.5801, 0.1473, 0.3948], ["Si", 0.6978, 0.1597, 0.7486], ["O", 0.4295, 0.0109, 0.2668], ["O", 0.4674, 0.968, 0.8662], ["O", 0.3926, 0.1615, 0.699], ["O", 0.0655, 0.2718, 0.3885], ["O", 0.1319, 0.0782, 0.1993], ["O", 0.1432, 0.8543, 0.7317], ["Ta", 0.3848, 0.5155, 0.779], ["O", 0.7544, 0.5828, 0.3821], ["Ta", 0.1627, 0.4045, 0.3428], ["O", 0.2968, 0.8059, 0.9112], ["Ta", 0.4341, 0.1765, 0.316], ["O", 0.9043, 0.5773, 0.1017], ["O", 0.1375, 0.1648, 0.578], ["O", 0.9613, 0.7528, 0.227], ["O", 0.0188, 0.34, 0.677], ["O", 0.2921, 0.6585, 0.7241], ["Ta", 0.2294, 0.7772, 0.6286], ["Ta", 0.9266, 0.088, 0.9139], ["Ta", 0.0614, 0.9309, 0.1952], ["Si", 0.4644, 0.2522, 0.7871], ["O", 0.7361, 0.8628, 0.3481], ["Si", 0.6843, 0.4674, 0.3365], ["O", 0.2807, 0.9421, 0.5904], ["O", 0.7097, 0.4354, 0.2098], ["O", 0.6249, 0.9822, 0.1639], ["O", 0.6097, 0.7225, 0.4863], ["O", 0.0632, 0.7274, 0.8973], ["Ta", 0.0539, 0.7167, 0.3701], ["O", 0.8035, 0.3915, 0.0148], ["Ta", 0.6577, 0.7217, 0.3289], ["O", 0.9509, 0.5208, 0.8921]]}, "run_times": ["r²SCAN and HSE06 on the channel's crystal in our DFT code (4 atoms): 11 s on 16 vCPUs (Intel Xeon).", "melt, quench and vibrations of the glass with PET-MAD, 6 runs (99 atoms): 1,942 to 2,043 s each on 4 vCPUs (AMD EPYC).", "r²SCAN relaxation of the glass in our DFT code, 6 runs (99 atoms): 217 to 488 s each on 16 vCPUs (AMD EPYC, Intel Xeon).", "levels of the glass in our DFT code, once with HSE06 and twice with dielectric-dependent PBE0, 6 runs (99 atoms): 219 to 528 s each on 16 vCPUs (AMD EPYC, Intel Xeon).", "melt and quench of the insulator on the channel with PET-MAD, 10 runs (286 atoms): 1,138 to 2,515 s each on 16 vCPUs (AMD EPYC).", "r²SCAN relaxation of the stack in our DFT code, 10 runs (376 atoms): 406 to 1,459 s each on 16 vCPUs (AMD EPYC, Intel Xeon)."]}